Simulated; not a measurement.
{"formula": "C7H10BrNO4S", "space_group": "P-1", "property": "Bader charges", "method": {"name": "r²SCAN+rVV10, with Bader's analysis of the density", "program": "our DFT code", "known_error": "In our tests on over 100 crystals, our DFT code's and VASP's mean charges of an element differed by 0.01 e in the median, and by about 0.3 e at most, in perchlorates, where our DFT code's match a calculation with all the electrons."}, "notes": ["Sites are numbered by element in the order of the structure's list, and are given only where an element's atoms differ by 0.05 e or more.", "A Bader charge is not an oxidation state: in a salt it's usually smaller, and in an alloy it also counts how the atoms share the space.", "Our own script averages the atoms' charges, and gives any maximum of the density on a bond between two like atoms of a non-metal or metalloid to those atoms.", "The remaining notes are on the crystal's structure and ground state.", "In a crystal of molecules, the gap in r²SCAN+rVV10 was typically 35 to 45% narrower than by G₀W₀ in our tests."], "structure": {"cell": {"a": 4.88, "b": 6.317, "c": 16.179, "alpha": 97.51, "beta": 94.95, "gamma": 100.74}, "sites": [["C", "2i", 0.0244, 0.1188, 0.362], ["C", "2i", 0.0523, 0.9145, 0.3224], ["C", "2i", 0.1146, 0.166, 0.7537], ["C", "2i", 0.1604, 0.7629, 0.6707], ["C", "2i", 0.2502, 0.7864, 0.3579], ["C", "2i", 0.295, 0.046, 0.7874], ["C", "2i", 0.3229, 0.8457, 0.747], ["H", "2i", 0.0966, 0.3223, 0.7874], ["H", "2i", 0.1774, 0.6071, 0.637], ["H", "2i", 0.1893, 0.739, 0.4175], ["H", "2i", 0.2491, 0.5814, 0.9636], ["H", "2i", 0.2527, 0.64, 0.3143], ["H", "2i", 0.3229, 0.1558, 0.9146], ["H", "2i", 0.4665, 0.7546, 0.774], ["H", "2i", 0.4629, 0.884, 0.3714], ["H", "2i", 0.4127, 0.9658, 0.1131], ["H", "2i", 0.421, 0.7135, 0.1333], ["O", "2i", 0.1243, 0.0808, 0.0937], ["O", "2i", 0.2202, 0.7144, 0.9392], ["O", "2i", 0.2232, 0.3501, 0.9995], ["O", "2i", 0.2185, 0.4688, 0.1477], ["N", "2i", 0.4544, 0.1343, 0.8688], ["S", "2i", 0.1064, 0.2974, 0.0769], ["Br", "2i", 0.2536, 0.2452, 0.464]], "relaxed_in": "r²SCAN+rVV10", "starting_structure": "a measured one from the Crystallography Open Database"}, "values": {"mean_charges_e": {"C": 0.03, "H": 0.26, "O": -1.39, "N": -1.21, "S": 4.05, "Br": -0.09}, "charges_of_unlike_sites_e": {"C1": -0.12, "C2": 0.04, "C3": -0.01, "C4": 0.02, "C5": -0.02, "C6": 0.27, "C7": 0.01, "H1": 0.09, "H2": 0.08, "H3": 0.04, "H4": 0.66, "H5": 0.04, "H6": 0.52, "H7": 0.1, "H8": 0.05, "H9": 0.53, "H10": 0.52, "O1": -1.42, "O2": -1.32, "O3": -1.42, "O4": -1.41}, "mean_basin_volumes_Å3": {"C": 10.4, "H": 4.8, "O": 16.4, "N": 13.0, "S": 3.5, "Br": 36.0}}, "ground_state": {"method": "r²SCAN+rVV10", "program": "our DFT code", "energy_above_hull_meV_per_atom": 186, "magnetic_order": "none"}, "notes_on_the_results": {"notes": ["The remaining notes are on the crystal's structure and ground state.", "Its volume ends 5% smaller than in the measured structure from which it began. The calculation leaves out thermal and zero-point expansion."]}, "run_times": {"this_property": ["Our DFT code, r²SCAN+rVV10 single point with Bader charges (48 atoms, 80 k-points): 61 s on 16 vCPUs (Intel Xeon)."]}}